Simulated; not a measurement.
{"formula": "Fe2Rh3Ir5", "space_group": "C2/m", "property": "magnetic ground state among collinear orders", "method": {"name": "r²SCAN", "program": "dft", "known_error": "On metals of V to Ni other than oxides and halides in our tests, it told rightly whether a magnet has a net moment or is an antiferromagnet in 82 of 96, made strong magnets' net moments 14% too large on average, and gave moments to 13 of 22 that have no magnetic order. Its competing phases and elements may have used any of our builds. Put on one zero, their energies agreed within 0.13 meV per atom in nine of ten, but about one magnetic run in fifty ended in another state."}, "notes": ["The moments are spins alone, and a site's is that within a sphere whose radius is about 0.4 of its atom's shortest bond.", "A label such as Rh1 counts that element's sites, in the structure's order.", "The values with spin–orbit coupling rest on a further run, with no atom moved and the spins started along c. All the others leave it out.", "r²SCAN puts the magnetic metals Cr, Fe and Co too low in energy beside many of their compounds, so one that has been made can seem unstable, most of all where that element is among its competing phases.", "Plain r²SCAN's moments in the antiferromagnetic metals that we tested were about right where the measured ones are large, but 1 to 2 μB too high where those are about 2 μB or less. Plain r²SCAN also gives moments, small or large, to many metals that have no magnetic order."], "caution": "Some of these results are doubtful; see the notes after them.", "values": {"magnetic_order": "antiferromagnetic", "kind_of_order_is_decided_in_this_method": true, "net_moment_μB_per_formula_unit": 0.0, "site_moments_μB": {"Fe": [3.24, -3.24], "Rh1": [0.1, -0.1], "Rh2": [0.05, -0.05], "Ir2": [0.04, -0.04], "Ir3": [0.1, -0.1]}, "with_spin_orbit": {"sizes_of_spin_moments_μB": {"Fe": 3.23}}, "without_it_on_the_same_k_points": {"sizes_of_spin_moments_μB": {"Fe": 3.24}}, "list_of_orders": [{"order": "the ground state's order (spins opposed in half of the Fe–Fe pairs at 2.76 Å, none at 3.69 Å, all at 5.50 Å and half at 7.09 Å)", "energy_meV_per_magnetic_atom": -47}, {"order": "spins opposed in all of the Fe–Fe pairs at 2.76 Å, all at 3.69 Å, all at 5.50 Å and none at 7.09 Å", "energy_meV_per_magnetic_atom": -37}, {"order": "spins opposed in none of the Fe–Fe pairs at 2.76 Å, all at 3.69 Å, all at 5.50 Å and all at 7.09 Å", "energy_meV_per_magnetic_atom": -34}, {"order": "spins opposed in all of the Fe–Fe pairs at 2.76 Å, all at 3.69 Å, all at 5.50 Å and all at 7.09 Å", "energy_meV_per_magnetic_atom": -26}, {"order": "parallel spins", "energy_meV_per_magnetic_atom": 0}]}, "structure": {"cell": {"a": 8.447, "b": 3.816, "c": 8.525, "beta": 90.95}, "sites": [["Fe", "4i", 0.1931, 0, 0.6008], ["Rh", "2a", 0, 0, 0], ["Rh", "4i", 0.1053, 0, 0.304], ["Ir", "2d", 0, 0.5, 0.5], ["Ir", "4i", 0.2955, 0, 0.8951], ["Ir", "4i", 0.4046, 0, 0.1998]], "relaxed_in": "r²SCAN", "starting_structure": "a calculated one from the Alexandria database"}, "ground_state": {"method": "r²SCAN", "program": "dft", "energy_above_hull_meV_per_atom": 30}, "notes_on_the_results": {"notes": ["By their coarse meshes of k-points, the list's energies can be several meV off.", "Spins are opposed in half of the Fe–Fe pairs at 2.75 Å and in none at 3.66 Å. The spins form (110) layers 1.3 to 2.1 Å apart, two up and two down.", "This is the lowest state found from 13 collinear starts. The list's distances and energies, per Fe, are from rougher runs with fewer k-points, on the structure relaxed from parallel spins. With the two compared states relaxed and with the full k-points, this state lies 52 meV per Fe below parallel spins. The list leaves out further states, from −19.9 up."]}}